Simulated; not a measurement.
{"material": "amorphous Si₄₄Ge₁₆Se₂₆Te₁₄", "nominal_atomic_percent": {"Ge": 16.0, "Se": 26.0, "Si": 44.0, "Te": 14.0}, "how_its_cells_were_made": "A learned potential (a NEP) cooled 6 melts of about 100 atoms (starting temperature 1200 K) at 0.7 K/ps, under 0.3 GPa, and another, PET-MAD, annealed them. VASP, in r²SCAN+rVV10 without spin, then relaxed each glass's atoms and volume at 0 K. The melts were cooled under a load, which was chosen to bring six trial glasses near their measured densities. So fast a quench leaves more disorder than a real glass has, and the composition may really crystallise or unmix.", "cell": "Number 5 of 6. One cell's values scatter about the glass's.", "atoms_in_the_cell": {"Ge": 16, "Se": 26, "Si": 44, "Te": 14}, "structure": {"method": "A learned potential's quench, last relaxed in r²SCAN+rVV10 by our DFT code.", "cubic_cell_side_angstrom": 13.814, "positions_angstrom": {"Ge": [[9.68, 6.73, 11.4], [8.32, 7.9, 9.71], [3.39, 11.52, 2.65], [3.1, 11.4, 5.06], [4.16, 7.87, 11.5], [12.02, 2.87, 4.52], [2.91, 8.25, 9.27], [0.55, 13.62, 3.67], [6.38, 0.83, 10.74], [2.39, 4.85, 1.89], [8.01, 11.94, 5.01], [5.06, 2.08, 12.4], [0.6, 9.98, 7.72], [12.51, 4.25, 1.52], [3.06, 12.69, 10.14], [1.33, 6.65, 3.52]], "Se": [[1.44, 6.28, 5.94], [7.56, 8.89, 13.14], [13.6, 5.85, 0.1], [5.12, 0.47, 4.55], [5.67, 12.48, 11.73], [4.17, 10.41, 8.8], [8.23, 4.63, 8.42], [12.26, 4.66, 7.41], [4.35, 4.01, 3.15], [8.79, 8.8, 2.78], [12.09, 5.13, 3.69], [9.53, 7.32, 5.98], [12.57, 8.73, 6.27], [2.18, 2.88, 5.63], [0.68, 8.84, 9.86], [13.29, 11.11, 0.04], [10.13, 6.37, 0.99], [9.04, 2.93, 13.79], [6.97, 5.18, 11.93], [5.82, 0.82, 0.57], [12.29, 0.97, 13.4], [0.7, 12.52, 9.21], [0.76, 2.89, 2.05], [11.5, 8.23, 11.71], [6.96, 6.29, 1.68], [5.97, 7.07, 6.61]], "Si": [[8.02, 6.77, 7.61], [10.36, 10.32, 2.16], [7.58, 1.2, 7.17], [8.82, 3.14, 6.78], [12.09, 13.35, 2.94], [0.85, 12.01, 5.48], [11.02, 2.34, 0.95], [10.31, 9.33, 6.76], [3.73, 9.13, 5.3], [11.85, 12.81, 0.71], [3.87, 0.05, 8.07], [6.48, 8.68, 11.14], [9.4, 9.86, 8.87], [12.63, 4.06, 9.57], [7.16, 10.12, 3.72], [6.03, 9.18, 5.66], [10.16, 11.49, 5.86], [6.02, 10.8, 10.22], [8.67, 13.53, 8.62], [2.1, 1.45, 7.47], [11.16, 2.79, 6.71], [8.42, 1.82, 3.47], [12.17, 0.8, 7.61], [11.42, 11.39, 3.95], [4.68, 12.71, 6.22], [7.64, 11.43, 8.68], [0.48, 2.11, 4.28], [7.3, 2.36, 1.44], [0.47, 13.62, 7.23], [2.37, 2.84, 9.43], [8.18, 6.63, 13.39], [7.35, 0.38, 4.97], [10.73, 1.45, 3.08], [5.65, 1.48, 8.52], [5.22, 4.36, 13.13], [13.33, 10.23, 4.59], [12.34, 9.31, 1.24], [11.88, 7.41, 13.79], [6.49, 11.25, 6.7], [10.71, 12.78, 7.81], [2.36, 9.54, 1.71], [2.25, 8.22, 6.86], [0.31, 8.84, 2.77], [5.94, 4.28, 1.53]], "Te": [[8.16, 4.1, 4.54], [12.73, 1.56, 9.96], [4.68, 3.8, 8.9], [10.77, 4.36, 11.19], [3.28, 5.95, 13.09], [1.15, 5.01, 9.91], [2.8, 9.76, 12.96], [5.77, 10.93, 1.75], [2.34, 13.67, 1.75], [11.38, 11.2, 9.72], [8.96, 0.88, 10.84], [2.53, 1.47, 11.65], [3.78, 7.84, 3.05], [9.46, 12.06, 0.52]]}}, "density": {"method": "The volume that VASP's r²SCAN+rVV10 gave after the learned potential's quench.", "known_error": "It was about 4% under the measured density in 32 chalcogenide glasses and films.", "g_per_cm3": 3.93}, "thermal_conductivity": {"method": "Calculated by the harmonic theory of Allen and Feldman, in r²SCAN+rVV10 without spin, by our plane-wave PAW DFT code. That relaxed the cell's atoms again at its volume, to 0.003 eV/Å, and found its force constants by perturbation theory, at 300 eV and Γ. They were interpolated to 4×4×4 wavevectors, with the long-ranged forces of the Born charges. A mode's diffusivity sums its couplings to the others by the heat flux, and we gave that sum's delta function a Gaussian's standard deviation of 0.58 meV, which is four spacings of the lower half of the modes. The modes have Bose–Einstein statistics, and the structure is frozen at every temperature. Anharmonicity, the long free paths of sound waves, any electrons' heat and a film's interfaces are left out.", "known_error": "It usually reads low, and it failed its check on changes. For about 35 chalcogenide glasses and films at room temperature, it gave a median of about 0.75 of the measured value, and 0.6 to 1.15 for eight in ten. Most bulk selenides read about 0.7, as did Ge₂Sb₂Te₅, the best-measured film, while one laboratory's films and two Te-rich glasses mostly read high. It followed the changes among bulk Ge–Ga–Se glasses, but among like tellurides it did worse than assuming none. Other temperatures are unchecked, and many such glasses soften or crystallise below 600 K.", "at_300_k_w_per_m_k": 0.199, "along_x_y_and_z_at_300_k_w_per_m_k": [0.233, 0.2, 0.165], "by_temperature_w_per_m_k": {"100 K": 0.163, "150 K": 0.181, "200 K": 0.191, "250 K": 0.196, "300 K": 0.199, "400 K": 0.203, "500 K": 0.205, "600 K": 0.206}}, "dielectric_response": {"method": "Perturbation theory in r²SCAN+rVV10 by our DFT code, on one shifted k-point, with the ions' part from the harmonic modes at Γ. One soft mode can dominate that part in a cell.", "known_error": "These weren't checked against measurements, and defect levels in a quenched cell's gap can inflate them. In 99 chalcogenide cells the electronic constant was a median 6% above that of a method in VASP, and the static one 9%. In this cell, the program warned that the k-points may be too few for this response.", "electronic_dielectric_constant": 10.6, "static_dielectric_constant": 13.8, "mean_born_charges_e": {"Ge": 1.1, "Se": -1.73, "Si": 0.92, "Te": -0.93}}, "run_times": ["r²SCAN+rVV10 relaxation, perturbation theory with a field and Allen–Feldman sums in our DFT code (100 atoms): 668 s on 16 vCPUs (AMD EPYC)."]}